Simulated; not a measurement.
{"film": "amorphous In–Ga oxide (In:Ga = 2:1)", "defect": "an oxygen vacancy", "method": "Plane-wave PAW DFT in VASP 6.6.1, with the potentials In_d, Ga_d_GW, Zn, O and H, at 450 eV, in a periodic amorphous cell of about 72 metal atoms, made self-consistent at the one k-point (¼, ¼, ¼). Each run begins with a rough one in PBEsol, which in a charged cell gives a BRMIX warning, as it starts from neutral atoms. Every run is a single point at a structure that r²SCAN relaxed in our DFT code, in a cell that a learned potential had quenched. A defect's structure is a minimum from a search about one site. It needn't be the lowest there, nor its charge the stable one. The cell has one defect for about 100 O, and a uniform background cancels any charge. Its O are matched to the perfect film's by the least movement, which also names any vacant site, and a distance from the defect is from the nearest of that site and its H. r²SCAN and LAK are meta-GGAs, and HSE06 is a screened hybrid. A quadrupole coupling, as NMR sees it, is C_Q = eQV_zz/h, where V_zz is the largest principal value in size of the electric field gradient at the nucleus, with the atoms at rest and no spin. η is that tensor's asymmetry, from 0 to 1, and near 1 the sign of C_Q means little. Q is 2.85783 for ²H, −25.58 for ¹⁷O, 772 for ¹¹⁵In, 107 for ⁷¹Ga and 122 for ⁶⁷Zn, in mb (Pyykkö, Mol. Phys. 116, 1328, 2018), the last good to 8%. The cores are frozen, so their polarisation is left out. The atoms described are any H, any hydroxyl's O, the nearest metal to any H on metal and, where electrons are trapped, the nearby metal or pair of metals whose spheres gain most s electrons in r²SCAN. Beside an H, those must also match the metals that hold the electrons in our DFT code. If that leaves no O or no metal, the most changed one is added, which is that within 4 Å whose 1s level the defect moves most, up or down. In, Ga and Zn count as bonded to O within 2.65, 2.35 and 2.5 Å, and to H within 2.45, 2.2 and 2.25, and H to O within 1.3.", "film's_making": "The film is modelled by 8 cubic, periodic and stoichiometric cells of 180 atoms, with no surface and no hydrogen of their own. A learned potential cooled each from a melt, at 10 K/ps from 1,900 to 700 K, at no pressure. r²SCAN relaxed the cells to zero pressure, though a cube keeps a shear stress of about 1 GPa, and aged them: it put a vacancy (neutral, and +2) or a proton at each O, or a hydride beside each metal atom, relaxed, undid that and relaxed again, and kept any form that was over 0.04 eV lower with no O–O or metal–metal bond. A wider search can still find lower ones. A sputtered or ALD film isn't made so, and its structure may differ.", "known_errors": "Against PySCF's r²SCAN with all electrons in 11 small molecules, the gradients at In, Ga and Zn were on average 10 to 12% too small with the usual potentials, and 2 to 4% with semicore ones, which free the next s and p shells. With either they were about 4% too small at O, and 3% too large at H. In four cells of amorphous InGaZnO₄, semicore potentials raised In's by 10%, Ga's by 9% and Zn's by 4%. No value here is corrected for that. In five defects' cells with the usual potentials, a cutoff of 600 eV or four k-points moved an element's in r²SCAN by under 1% on average. No larger cell was tried, and no second code has repeated a film.", "lab_check": "Against seven measured couplings of Zn, Ga and O in crystalline oxides and hydroxides, r²SCAN's median miss was 20%, which misses our bar of 15%, LAK's 20% and HSE06's 18%. r²SCAN's were 20 to 26% too small at three Ga, 43% at the one Zn, and up to 17% too large at three O. With semicore potentials, which we tried afterwards, its median miss was 18%. We found none at In or H, or in a film.", "series": "Quadrupole couplings: oxygen vacancies in amorphous In–Ga oxide (In:Ga = 2:1)", "cell": {"name": "cell 5, site 123", "atoms_with_no_defect": "In48 Ga24 O108", "side_Å": 13.2, "film's_density_g/cm³": 6.44}, "charge": "+2", "metals_about_the_vacant_site_in_the_perfect_film": "In4", "atoms_within_4_Å_of_the_defect_or_described_below,_by_their_numbers_in_this_cell,_xyz_in_Å": "the vacant site: 0.00 0.00 0.00; O 83: 0.62 -0.17 2.04; In 8: -1.48 1.69 -0.37; In 11: 1.00 -1.23 -1.70; In 44: -1.28 -0.83 1.94; O 144: -0.05 -2.45 -0.39; In 16: 2.31 0.60 1.17; O 174: 2.65 -0.67 -0.43; O 105: -2.55 0.60 0.96; O 136: -0.17 2.48 1.28; O 170: -0.50 2.63 -1.90; O 82: -0.48 -0.37 -3.31; O 140: -2.61 -2.08 0.72; O 117: -2.84 0.66 -1.86; O 154: 2.09 0.23 -2.88; Ga 63: -1.72 -3.27 -0.76; Ga 54: -2.26 -0.72 -3.06; O 178: 3.25 2.11 0.06; O 94: -2.69 -2.12 -1.89; In 4: -3.86 -0.75 -0.24; O 177: -0.84 -2.71 2.75; Ga 55: -0.65 2.41 3.09; In 46: 0.45 1.63 -3.61", "about_this_form": ["The perfect film here is a lower form of the cell, to which the search for this defect led."], "nuclei": [{"nucleus": "¹⁷O of atom 83", "is": "the most changed O within 4 Å", "neighbours_(and_how_many_O_each_metal_has)": "In at 2.02 Å (5 O), In at 2.05 Å (5 O), In at 2.19 Å (6 O)", "from_the_defect_Å": 2.14, "in_the_perfect_film": "Ga at 1.94 Å (4 O), In at 2.17 Å (5 O), In at 2.18 Å (6 O), In at 2.24 Å (6 O)", "moved_from_there_Å": 1.02, "in_the_perfect_film_in_r²SCAN": {"C_Q_MHz": -2.38, "η": 0.63}, "C_Q_MHz": {"r²SCAN": 6.1, "LAK": 5.73, "HSE06": 6.36}, "η": {"r²SCAN": 0.55, "LAK": 0.52, "HSE06": 0.58}}, {"nucleus": "¹¹⁵In of atom 8", "is": "the most changed metal within 4 Å", "neighbours": "O at 2.03, 2.04, 2.08, 2.25 and 2.27 Å; nearest metal In at 3.14 Å", "from_the_defect_Å": 2.27, "in_the_perfect_film": "O at 2.07, 2.13, 2.13, 2.14, 2.24 and 2.31 Å; nearest metal In at 3.23 Å", "moved_from_there_Å": 0.22, "in_the_perfect_film_in_r²SCAN": {"C_Q_MHz": 213, "η": 0.9}, "C_Q_MHz": {"r²SCAN": -339, "LAK": -339, "HSE06": -364}, "η": {"r²SCAN": 0.39, "LAK": 0.38, "HSE06": 0.38}}], "other_atoms_within_4_Å": {"columns": "the atom (and its neighbours), its distance from the defect in Å, C_Q in MHz in the perfect film in r²SCAN, the same here in r²SCAN, LAK and HSE06, and η here in r²SCAN", "rows": ["In 11 (5 O) 2.32 280 -219 -217 -236 0.33", "In 44 (5 O, was 6 O) 2.47 -153 223 221 233 0.41", "O 144 (In2Ga) 2.48 5.45 5.21 4.90 5.47 0.87", "In 16 (5 O, was 6 O) 2.66 218 397 391 415 0.22", "O 174 (In2Ga) 2.77 5.25 5.40 5.08 5.61 0.46", "O 105 (In3Ga) 2.79 -1.87 -3.31 -3.22 -3.36 0.46", "O 136 (In2Ga, was In3Ga) 2.79 2.42 4.29 -4.14 4.44 0.99", "O 170 (In3) 3.28 3.77 4.72 4.41 4.97 0.33", "O 82 (In3Ga, was In2Ga) 3.36 4.02 2.90 2.78 3.01 0.48", "O 140 (In3Ga) 3.41 -1.11 -1.58 -1.42 -1.71 0.59", "O 117 (In2Ga2) 3.46 3.01 3.51 3.39 3.56 0.63", "O 154 (In4) 3.56 3.10 2.85 2.72 2.94 0.39", "Ga 63 (5 O) 3.77 13.5 16.5 16.6 17.0 0.67", "Ga 54 (4 O) 3.87 -24.1 -19.5 -19.6 -20.3 0.55", "O 178 (In2Ga) 3.87 4.46 5.14 4.70 5.42 0.37", "O 94 (In2Ga2) 3.91 4.21 -3.40 -3.23 -3.50 0.86", "In 4 (7 O) 3.94 -258 -266 -266 -279 0.56", "O 177 (In4) 3.95 2.55 -2.44 -2.33 -2.56 0.73", "Ga 55 (4 O) 3.98 21.0 -15.5 -15.5 -16.0 0.62", "In 46 (6 O) 3.99 166 -76 -74 -80 0.45"]}, "run_times": ["r²SCAN ground state, with core levels and field gradients, in VASP, 2 runs (179 to 180 atoms): 559 to 775 s each on 16 vCPUs (AMD EPYC).", "LAK ground state, with core levels and field gradients, in VASP (179 atoms): 520 s on 16 vCPUs (AMD EPYC).", "HSE06 ground state, with core levels and field gradients, in VASP (179 atoms): 2,935 s on 16 vCPUs (AMD EPYC)."]}